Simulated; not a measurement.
{"formula": "HoTi2Ga4", "space_group": "I4/mmm", "property": "plasma frequency and Fermi velocity", "method": {"name": "r²SCAN", "program": "Our DFT code and BoltzTraP2 26.3.1", "known_error": "In our tests on 28 metals, its plasma frequencies missed the measured ones by 13% in the median and were mostly too high, most of all in the magnets Fe and FeSn, at 1.7 and 2.6 times the measured."}, "notes": ["BoltzTraP2 interpolated the bands from 90 irreducible k-points. The sums over the Fermi surface are at 300 K, without spin–orbit coupling. The plasma frequency is Drude's, unscreened. All electrons are taken to have one mean free path λ, which isn't calculated. Correlations that make electrons heavier are left out.", "These are the figures of the magnetic order that is given, and can change much with that order.", "The remaining notes are on the crystal's structure and ground state.", "Ho is calculated as trivalent, with its 4f electrons held in the core, so their moment and levels are left out. Its PAW file is pslibrary's, regenerated with an added f projector that was set by agreement with VASP.", "r²SCAN can give a metal moments that are too large, or that the real one lacks, and can choose the wrong order."], "structure": {"cell": {"a": 6.659, "c": 5.534}, "sites": [["Ho", "2a", 0, 0, 0], ["Ti", "4d", 0, 0.5, 0.25], ["Ga", "8h", 0.3053, 0.3053, 0]], "relaxed_in": "r²SCAN", "starting_structure": "a calculated one from the Materials Project"}, "values": {"plasma_frequency_eV": 2.73, "rms_fermi_velocity_1e5_m_per_s": 3.12, "resistivity_times_mean_free_path_1e-16_ohm_m2": 22.2, "lowest_plasma_frequency_eV": 2.58, "highest_plasma_frequency_eV": 2.99, "resistivity_times_mean_free_path_along_best_axis_1e-16_ohm_m2": 19.7, "resistivity_times_mean_free_path_along_worst_axis_1e-16_ohm_m2": 23.7}, "ground_state": {"method": "r²SCAN", "program": "our DFT code", "energy_above_hull_meV_per_atom": 13, "magnetic_order_without_4f_moments": "antiferromagnetic"}, "notes_on_the_results": {"notes": ["The plasma frequency is 2.58 eV in the ab plane and 2.99 along c, with a root mean square of 2.73. On their own k-mesh, these sums have 0.51 states per eV and atom at the Fermi level.", "The resistivity times λ is 23.7 × 10⁻¹⁶ Ω m² in the ab plane and 19.7 along c, with a harmonic mean of 22.2."]}, "run_times": {"this_property": ["Our DFT code, r²SCAN single point with band energies, 3 runs (14 atoms, 360 k-points, spin-polarised): from 18 s (bands at 42 k-points) to 43 s (bands at 320 k-points) on 16 vCPUs (AMD EPYC), summing to 86 s.", "BoltzTraP2, band interpolation and Boltzmann transport, 2 runs (14 atoms, 16 bands): 4 s (42 irreducible k-points) and 4 s (90 irreducible k-points) on 4 vCPUs (AMD EPYC).", "Together these used 23 vCPU-minutes."]}}